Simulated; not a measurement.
{"formula": "NaSmCoWO6", "space_group": "P2_1", "property": "Bader charges", "method": {"name": "r²SCAN+U (U = 2.3 eV on Co and 3 eV on W), with Bader's analysis of the density", "program": "our DFT code", "known_error": "In our tests on ten compounds of lanthanides with 4f in the core, our DFT code's charge on the lanthanide was 0.03 to 0.08 e higher than VASP's, and no other element's differed by more."}, "notes": ["Sites are numbered by element in the order of the structure's list, and are given only where an element's atoms differ by 0.05 e or more.", "A Bader charge is not an oxidation state: in a salt it's usually smaller, and in an alloy it also counts how the atoms share the space.", "Our own script averages the atoms' charges, and gives any maximum of the density on a bond between two like atoms of a non-metal or metalloid to those atoms.", "The values leave out spin–orbit coupling.", "The remaining notes are on the crystal's structure and ground state.", "Sm is calculated as trivalent, with its 4f electrons held in the core, so their moment and levels are left out. Its PAW file is pslibrary's, regenerated with an added f projector that was set by agreement with VASP.", "Sm's empty 4f level may really lie below the conduction band, and narrow the gap.", "The ground state's band edges weren't searched for again with spin–orbit coupling, so its gap with that may be too wide. VASP's runs for spin–orbit coupling didn't start from the ground state's filling of the orbitals, and with a U they may have ended in others.", "In our tests on oxides, the gap in r²SCAN with a U missed measured ones by 0.5 eV on average, and was about as often too wide as too narrow.", "With spin–orbit coupling a gap in r²SCAN+U is usually too narrow, so it needn't be nearer the real one than the gap without.", "The ground state's values with spin–orbit coupling are our DFT code's without it, plus the changes that VASP finds in r²SCAN+U, since our DFT code can't add it with our PAW files that hold 4f electrons in the core.", "r²SCAN+U can choose the wrong magnetic order, or give one to a crystal that really has none."], "structure": {"cell": {"a": 5.415, "b": 5.543, "c": 7.83, "beta": 90.3}, "sites": [["Na", "2a", 0.246, 0, 0.0007], ["Sm", "2a", 0.2627, 0.0906, 0.5001], ["Co", "2a", 0.2505, 0.5391, 0.7525], ["W", "2a", 0.2418, 0.535, 0.2328], ["O", "2a", 0.0448, 0.219, 0.7793], ["O", "2a", 0.0715, 0.2414, 0.2148], ["O", "2a", 0.1563, 0.508, 0.4936], ["O", "2a", 0.3302, 0.5652, 0.0107], ["O", "2a", 0.4446, 0.8082, 0.3092], ["O", "2a", 0.4725, 0.835, 0.6927]], "relaxed_in": "r²SCAN+U (U = 2.3 eV on Co and 3 eV on W)", "starting_structure": "a calculated one from the Open Quantum Materials Database"}, "values": {"mean_charges_e": {"Na": 0.89, "Sm": 2.22, "Co": 1.45, "W": 3.16, "O": -1.29}, "charges_of_unlike_sites_e": {"O1": -1.25, "O2": -1.26, "O3": -1.36, "O4": -1.2, "O5": -1.32, "O6": -1.33}, "mean_basin_volumes_Å3": {"Na": 8.1, "Sm": 14.4, "Co": 9.1, "W": 8.6, "O": 12.9}}, "ground_state": {"method": "r²SCAN+U", "program": "our DFT code", "energy_above_hull_meV_per_atom": 0, "magnetic_order_without_4f_moments": "antiferromagnetic"}, "run_times": {"this_property": ["Our DFT code, r²SCAN+U single point with Bader charges (40 atoms, 96 k-points, spin-polarised): 4.3 min on 16 vCPUs (AMD EPYC)."]}}